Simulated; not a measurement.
{"formula": "Tl2CrBr4", "space_group": "I4/mmm", "property": "optical response and colour of a metal", "method": {"name": "r²SCAN+U+rVV10 (U = 1 eV on Cr)", "program": "dft", "known_error": "In our tests on 21 metals, its reflectance near 633 nm missed the measured one by 4 percentage points in the median, but by 19 to 28 in copper, TiN and AuAl₂, and in an earlier test by 38 in VN."}, "notes": ["The spectrum is that of independent particles, without local fields or spin–orbit coupling. The free electrons' damping isn't calculated, but taken as 0.1 eV. The transitions between bands are smeared by 0.1 eV, and their lifetimes, which would smooth peaks and dips, are left out.", "A reflectance is a flat surface's at normal incidence, and the colour is that of its mirror reflection in daylight. They and ε are means over polarisations. The film is free-standing and has that mean ε, and the sunlight is AM1.5G. The sphere is far smaller than the wavelength, and a value for a range is a mean over photon energy.", "These are the figures of the magnetic order that is given, and can change much with that order. The plasma energy and colour can be far off if the moments are false.", "The lowest plasmon is taken as the first energy at which ε₁ rises through zero with an ε₂ under 2, or under 5 if that zero is sharp. The strongest peak of energy loss can lie far higher.", "The remaining notes are on the crystal's structure and ground state.", "r²SCAN+U+rVV10 can choose the wrong magnetic order, or give one to a crystal that really has none."], "caution": "The crystal's structure or ground state is in some doubt; see the notes after the results.", "structure": {"cell": {"a": 5.227, "c": 16.082}, "sites": [["Tl", "4e", 0, 0, 0.3621], ["Cr", "2a", 0, 0, 0], ["Br", "4c", 0, 0.5, 0], ["Br", "4e", 0, 0, 0.1608]], "relaxed_in": "r²SCAN+U+rVV10 (U = 1 eV on Cr)", "starting_structure": "a calculated one from the Alexandria database"}, "values": {"unscreened_plasma_energy_of_free_electrons_eV": 1.72, "least_unscreened_plasma_energy_over_polarisations_eV": 0.12, "polarisation_of_plasmon_and_onset": "across c", "lowest_plasmon_eV": 1.16, "interband_onset_eV": null, "width_of_clear_window_above_plasmon_eV": 2.89, "reflectance_percent": {"450 nm": 15, "550 nm": 14, "633 nm": 13, "650 nm": 12}, "permittivity_at_633_nm": {"ε1": 4.6, "ε2": 0.27}, "interband_ε2": {"0.5 eV": 3.0, "0.75 eV": 2.6, "1 eV": 0.87, "1.25 eV": 0.38, "1.5 eV": 0.17, "2 eV": 0.33, "3 eV": 0.58, "5 eV": 5.7}, "colour_CIELAB": {"L*": 43, "a*": 1, "b*": -2, "C*": 3}, "sunlight_absorbed_by_an_opaque_piece_percent": 82, "daylight_through_a_10_nm_film_percent": 88, "width_of_hyperbolic_range_eV": 0.3, "absorption_of_a_small_sphere_in_water_um2_per_um3": {"400 to 700 nm": 1.7, "700 to 1350 nm": 5.7}, "mean_interband_ε2_from_800_to_2500_nm": 1.3}, "ground_state": {"method": "r²SCAN+U+rVV10", "program": "dft", "energy_above_hull_meV_per_atom": 36, "magnetic_order": "ferromagnetic", "kind_of_order_is_decided_in_this_method": false}, "notes_on_the_results": {"notes": ["The free electrons' plasma energy is 1.72 eV (2.1 across c and 0.1 along c). The plasmon is given for light polarised across c, where the crystal conducts best. With the transitions between bands, the lowest plasmon lies at 1.16 eV, where that polarisation's ε₁ rises through zero and ε₂, with the free electrons' part, is 1.0. By axis, the lowest plasmons are: 1.16 eV across c and none under 8 eV along c.", "Up to 8 eV, the mean ε₂ of the transitions between bands has local peaks of 3.0 at 0.6 eV, 0.93 at 2.3 eV, 1.4 at 3.2 eV and 8.0 at 6.0 eV. For light polarised across c, the ε₂ of the transitions between bands is already over 1 at 0.3 eV, the lowest energy that is looked at, so no onset is given. But it falls under 1 higher up. Counting only energies below 5 eV, it stays there longest from 1.07 eV, and that stretch ends at 4.05 eV. It stays under 1 from the plasmon up to 4.05 eV, which is a clear window of 2.89 eV.", "At 633 nm, by axis, ε is 3.4 + 0.13i across c and 7.1 + 0.57i along c. Depending on the polarisation, it reflects 9% across c and 21% along c, a contrast of 12 points.", "Between 0.5 and 5 eV, a small sphere of it in water absorbs with its most prominent peak at 0.93 eV, where its cross-section for each volume is 23 μm² per μm³ and ε is −2.5 + 2.4i for the polarisation that absorbs most. The sphere's plasmon needs ε₁ near −3.5 and a small ε₂.", "From 0.3 eV, the lowest energy that is looked at, to 0.60 eV the crystal is hyperbolic: ε₁ is negative for one polarisation and positive for another, and in both larger in size than ε₂. The loss matters least at 0.30 eV, where ε is −35 + 16i across c and 5.2 + 0.05i along c. Its upper end is set by the negative ε₁, and just beyond it ε is −6.2 + 6.4i across c.", "The remaining notes are on the crystal's structure and ground state.", "The magnetic order is undecided, since the lowest states are too close to rank with confidence.", "The Cr ions lie on a symmetry axis and, by a rough count from the net moment, may have their d level partly filled, and no run started from a Jahn–Teller distortion that alternates from ion to ion. So r²SCAN+U+rVV10 could have missed a gap that needs such a distortion, or an order of the orbitals or charges.", "The crystal comes out as a metal with its U, which suits insulators: a U favours moments, and an order of charges or orbitals that would open a gap can be missed."]}, "run_times": {"this_property": ["r²SCAN+U+rVV10 single point with independent-particle optics (7 atoms, 392 k-points, 196-point k-mesh for the optics, 102 bands, k·p interpolation between the k-points, spin-polarised): 32 s on 16 vCPUs (Intel Xeon)."]}}